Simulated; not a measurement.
{"formula": "Sn6P2TeSe3", "space_group": "C2/m", "property": "band gap", "method": {"name": "HSE06, without phonons or spin–orbit coupling, but for the values that name the coupling", "program": "dft", "known_error": "In our tests HSE06 closed several narrow gaps, of up to 0.3 eV, and an optical one of 0.75 eV. A zero can also be false where the real crystal has a lower symmetry."}, "notes": ["The calculation keeps the crystal's symmetry, so it could miss a gap that needs orbitals or charges to order, or atoms to pair."], "structure": {"cell": {"a": 18.217, "b": 4.131, "c": 8.362, "beta": 103.44}, "sites": [["Sn", "4i", 0.1752, 0, 0.1044], ["Sn", "4i", 0.1754, 0, 0.5717], ["Sn", "4i", 0.4903, 0, 0.7315], ["P", "4i", 0.3318, 0, 0.6642], ["Te", "2a", 0, 0, 0], ["Se", "2c", 0, 0, 0.5], ["Se", "4i", 0.335, 0, 0.167]], "relaxed_in": "r²SCAN+rVV10", "starting_structure": "a calculated one from the Alexandria database"}, "values": {"band_gap_eV": 0.0, "band_gap_with_spin_orbit_eV": 0.0}, "ground_state": {"method": "r²SCAN+rVV10", "program": "dft", "energy_above_hull_meV_per_atom": 83, "band_gap_eV": 0.0, "band_gap_with_spin_orbit_eV": 0.0, "magnetic_order": "none"}, "notes_on_the_results": {"notes": ["When HSE06 is made self-consistent with spin–orbit coupling, there is still no gap."]}, "run_times": {"this_property": ["HSE06 single point with band energies (12 atoms, 80 k-points, bands at 14 k-points): 46 s on 32 vCPUs (Intel Xeon).", "r²SCAN+SOC single point with band energies (12 atoms, 96 k-points, with a search for the band edges over many further k-points): 51 s on 16 vCPUs (Intel Xeon).", "HSE06+SOC single point with band energies (12 atoms, 80 k-points, bands at 4 k-points): 11 min on 16 vCPUs (Intel Xeon).", "r²SCAN single point (12 atoms, 36 k-points): 10 s on 4 vCPUs (Intel Xeon).", "r²SCAN single point (12 atoms, 288 k-points): 11 s on 16 vCPUs (AMD EPYC).", "r²SCAN single point with band energies (12 atoms, 160 k-points, bands at 225 k-points): 12 s on 16 vCPUs (AMD EPYC).", "Together these used 3.8 vCPU-hours."]}}